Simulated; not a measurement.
{"formula": "KCuO", "space_group": "I4/mmm", "property": "Seebeck coefficient against doping and temperature", "of": {"carriers": "electrons"}, "method": {"name": "Boltzmann equation at a constant relaxation time, on HSE06's bands with spin–orbit coupling, as our own script fitted them to its levels and r²SCAN's", "program": "The DFT code and BoltzTraP2 26.3.1", "known_error": "In our only tests with gaps over 1 eV in r²SCAN, on three oxides and TiCoSb, whose gaps reach 2.2 eV, it fell short of all 14 measured coefficients, typically by a third."}, "notes": ["BoltzTraP2 interpolated the bands from 136 k-points that symmetry leaves distinct, and misses further points near the edges by about 2 meV.", "Each mass is that of one parabolic band with as many electrons and the same conductivity or Seebeck coefficient.", "The values without an axis are for grains of all orientations side by side.", "While one sign of carrier conducts, the coefficient depends on how the relaxation time changes with energy, and not on its length. The second set of values has scattering in proportion to the density of states, which in doped crystals missed measurements by more, nearly always falling short, and sometimes had the wrong sign.", "The highest power factor is sought among the dopings of 10¹⁷ to 10²¹ per cm³ that give the coefficient the carriers' own sign, and leave the Fermi level within 0.5 eV of the gap.", "Doping only moves the Fermi level in the static crystal's bands, which is crude at 10²¹ per cm³. Phonon drag and polarons are left out, and whether the crystal can be so doped or so heated isn't calculated.", "The remaining notes are on the crystal's structure and ground state.", "r²SCAN puts Cu's and Ag's filled d levels too high, so such a compound's gap is typically 0.8 to 1.5 eV too narrow, and can close."], "caution": "Some of these results are doubtful; see the notes after them.", "structure": {"cell": {"a": 9.247, "c": 5.486}, "sites": [["K", "8i", 0.3105, 0, 0], ["Cu", "8h", 0.3608, 0.3608, 0], ["O", "8j", 0.2218, 0.5, 0]], "relaxed_in": "r²SCAN", "starting_structure": "a calculated one from the Materials Project"}, "values": {"seebeck_coefficient_microvolt_per_K": null}, "ground_state": {"method": "r²SCAN", "program": "dft", "energy_above_hull_meV_per_atom": 0, "magnetic_order": "none"}, "notes_on_the_results": {"notes": ["The fit to HSE06's levels misses by more than our check allows. So the figures are only a guide, and aren't counted as this crystal's values.", "The bands are r²SCAN's, corrected by a fit to HSE06's own levels at 60 k-points. Near the edges the fit misses a point that is left out of it by about 41 meV, on average.", "The bands have a gap of 2.83 eV, against a gap of 1.59 eV in r²SCAN with spin–orbit coupling.", "Within 0.3 eV of their bottom, the conduction bands have minima at Γ (one valley) and at a point near k = (0, 0, 0.4) (2 valleys, 0.03 eV higher). Here k is in the reciprocal axes of the conventional cell. Near the valence band's top the fit misses one of HSE06's own levels by 206 meV. Valleys with a barrier of under 15 meV between them count as one.", "The remaining notes are on the crystal's structure and ground state.", "The crystal's relaxation began in space group I-4m2 with 12 atoms in the primitive cell, and ended within 0.03 Å of the higher symmetry of space group I4/mmm."]}, "run_times": {"this_property": ["r²SCAN+SOC single point with band energies, 5 runs (12 atoms, 45 k-points): from 18 s (bands at 6 k-points) to 78 s (bands at 89 k-points) on 16 vCPUs (Intel Xeon), summing to 2.8 min.", "r²SCAN+SOC single point with band energies (12 atoms, 45 k-points, bands at 4 k-points): 37 s on 4 vCPUs (Intel Xeon).", "Gaussian-process model of a hybrid's correction to the bands, 5 runs: 1 to 2 s each on 4 vCPUs (AMD EPYC), summing to 7 s.", "HSE06+SOC single point with band energies, 5 runs (12 atoms, 3×3×3 k-mesh, light settings): from 3.7 min to 6.8 min (both of those: bands at 12 k-points) on 16 vCPUs (Intel Xeon), summing to 24 min.", "BoltzTraP2, band interpolation and Boltzmann transport (12 atoms, 9 bands, 136 irreducible k-points): 4 s on 4 vCPUs (AMD EPYC).", "BoltzTraP2, band interpolation and search for valleys (12 atoms, 9 bands, 136 irreducible k-points): 2 s on 4 vCPUs (AMD EPYC).", "Together these used 7.1 vCPU-hours."]}}